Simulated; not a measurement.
{"formula": "Bi2Ge3Te6", "space_group": "R3m", "property": "vacancy", "of": {"defect": "Te vacancy", "charge": 0}, "method": {"name": "r²SCAN+rVV10 supercell, relaxed in a fixed cell", "program": "dft", "known_error": "In 25 pure metals the vacancy's energy was 0.3 eV from the measured one on average and up to 1.1 eV off; no alloy or metallic compound was checked, and of magnetic compounds only two oxides, whose O vacancies were 0.3 and 0.9 eV too high."}, "notes": ["An element's sites are numbered in the order in which the structure lists them.", "The values leave out spin–orbit coupling.", "The remaining notes are on the crystal's structure and ground state.", "A real form can lie above another if it is made at high pressure or temperature. DFT can also misrank two forms, as r²SCAN puts rutile above anatase, and hcp Co above bcc."], "caution": "The crystal's structure or ground state is in some doubt; see the notes after the results.", "values": {"formation_energy_with_its_atom_put_in_its_element_eV": null, "element_as": null, "change_of_net_moment_muB": null}, "structure": {"cell": {"a": 4.242, "c": 64.66}, "sites": [["Bi", "3a", 0, 0, 0], ["Bi", "3a", 0, 0, 0.2679], ["Ge", "3a", 0, 0, 0.4504], ["Ge", "3a", 0, 0, 0.5398], ["Ge", "3a", 0, 0, 0.7281], ["Te", "3a", 0, 0, 0.0831], ["Te", "3a", 0, 0, 0.185], ["Te", "3a", 0, 0, 0.3615], ["Te", "3a", 0, 0, 0.6343], ["Te", "3a", 0, 0, 0.8051], ["Te", "3a", 0, 0, 0.9067]], "relaxed_in": "r²SCAN+rVV10", "starting_structure": "a calculated one from the Materials Project"}, "ground_state": {"method": "r²SCAN+rVV10", "program": "dft", "energy_above_hull_meV_per_atom": 58, "magnetic_order": "none"}, "notes_on_the_results": {"notes": ["Its energy isn't settled. It seems to shift the Fermi level of so small a supercell, which can make its energy far too high. In a supercell of 77 atoms that repeats every 11.2 Å, the calculation gave 0.65 eV for the vacancy on Te6, against trigonal Te (space group P3_121). A lone vacancy's energy in this crystal may be very different, so nothing here counts as a value. A learned potential (PET-OMat) gave DFT its first guess.", "The remaining notes are on the crystal's structure and ground state.", "Another structure of this formula, one built by analogy with a form of Ge₃As₂Te₆, in space group R-3m, lies 15 meV per atom below the crystal.", "The ground state's bands, in r²SCAN+rVV10, touch or overlap only slightly, and that functional can close a real gap."]}, "run_times": {"this_property": ["The learned potential PET-OMat, relaxations of a supercell with a vacancy (76 atoms, 6 defect positions): 69 s on 16 vCPUs (AMD EPYC).", "r²SCAN+rVV10 relaxation in a fixed cell, 8 runs (76 atoms, 12 k-points): from 4.1 min (7 steps) to 16 min (25 steps) on 16 vCPUs (AMD EPYC), summing to 63 min.", "r²SCAN+rVV10 single point, 4 runs: from 64 s (11 atoms, 525 k-points) to 1.7 min (76 atoms, 12 k-points) on 16 vCPUs (AMD EPYC), summing to 5.3 min.", "r²SCAN+rVV10 single point (11 atoms, 84 k-points): 59 s on 4 vCPUs (AMD EPYC).", "r²SCAN+rVV10 relaxation in a fixed cell, 2 runs (12 k-points): 2.8 min (77 atoms, 6 steps) and 13 min (76 atoms, 22 steps) on 16 vCPUs (AMD EPYC).", "r²SCAN+rVV10 single point, 2 runs (76 atoms, 75 k-points): 7.0 to 8.0 min each on 16 vCPUs (AMD EPYC).", "Together these used 27 vCPU-hours.", "Its runs, timed or not, include those on the perfect crystal, but not any shared ones behind its element's energy."]}}